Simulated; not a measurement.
{"formula": "Cu3Mn3O8", "space_group": "R-3m", "property": "relaxed structure and formation energy", "method": {"name": "r²SCAN+U (U = 1.7 eV on Mn)", "program": "dft", "known_error": "On oxides and halides with a U in our tests, it missed measured formation enthalpies by 0.03 eV per atom and volumes by 1% on average. Its competing phases and elements may have used any of our builds. Put on one zero, their energies agreed within 0.13 meV per atom in nine of ten, but about one magnetic run in fifty ended in another state."}, "notes": ["A learned potential took the relaxation's first steps, and DFT finished it. No distortion of lower symmetry was looked for, except any that an order of spins or orbitals brings, so the crystal may be unstable against one.", "The hull is built from a list of measured and predicted phases of these elements, in the same method. Most of those were relaxed by a learned potential and then loosely by DFT, which in a few left the potential's cell as it was.", "The energies of the metals with a U, and of O₂, F₂ and Cl₂, each have a shift that is fitted to measured formation enthalpies.", "The states at the Fermi level are averaged over about 0.1 eV.", "A label such as Cu1 counts that element's sites, in the structure's order.", "The formation energy is relative to fcc Cu, Mn's fitted energy and O₂'s fitted energy.", "The relaxed crystal is itself among the listed phases, one from the Materials Project.", "r²SCAN binds monovalent Cu in oxides too weakly against divalent Cu and the metal, by about 0.1 eV for each Cu atom in our test against measurement. So it makes Cu₂O unstable against CuO and Cu, though the real one is stable.", "r²SCAN+U can choose the wrong magnetic order, or give one to a crystal that really has none."], "caution": "Some of these results are doubtful; see the notes after them.", "structure": {"cell": {"a": 5.887, "c": 14.358}, "sites": [["Cu", "3a", 0, 0, 0], ["Cu", "6c", 0, 0, 0.378], ["Mn", "9d", 0.5, 0, 0.5], ["O", "6c", 0, 0, 0.2408], ["O", "18h", 0.1515, 0.8485, 0.0925]], "relaxed_in": "r²SCAN+U (U = 1.7 eV on Mn)", "before_relaxation": {"source": "a calculated one from the Materials Project", "space_group": "R-3m", "cell": {"a": 5.782, "c": 14.532}, "sites": [["Cu", "3a", 0, 0, 0], ["Cu", "6c", 0, 0, 0.3746], ["Mn", "9d", 0.5, 0, 0.5], ["O", "6c", 0, 0, 0.238], ["O", "18h", 0.1526, 0.8474, 0.095]]}}, "values": {"formation_energy_eV_per_atom": -1.451, "energy_above_hull_meV_per_atom": 26, "band_gap_eV": 0.0, "states_at_fermi_level_per_eV_per_atom": 0.39, "unenhanced_sommerfeld_coefficient_mJ_per_K2_per_mol_of_atoms": 0.92, "density_g_per_cm3": 5.59, "volume_Å3_per_atom": 10.26, "magnetic_order": "ferrimagnetic", "kind_of_order_is_decided_in_this_method": true, "net_moment_μB_per_formula_unit": 8.0, "dimensions_of_bonding": 3, "is_polar": false, "nearest_neighbours_Å": {"Mn–O": 1.95, "Cu–O": 1.97}, "neighbours": {"Cu1": "6 O at 2.04 Å [CuO₆ octahedron, angles 82 to 98°]", "Cu2": "4 O (1 at 1.97 and 3 at 1.98 Å) [CuO₄ tetrahedron]", "Mn": "6 O (4 at 1.95 and 2 at 2.00 Å) [MnO₆ octahedron, angles 83 to 97°]", "O1": "1 Cu at 1.97 Å and 3 Mn at 2.00 Å", "O2": "2 Mn at 1.95 Å and 2 Cu at 1.98 and 2.04 Å"}, "shortest_distances_of_other_pairs_Å": {"Cu–Mn": 2.94, "Mn–Mn": 2.94, "Cu–Cu": 3.46}, "lowest_mixture_of_other_formulas": [{"formula": "CuMn4O8", "space_group": "Pmn2_1", "share_of_atoms": 0.464, "formation_energy_eV_per_atom": -1.756, "structure_is_from": "our own calculations"}, {"formula": "CuO", "space_group": "C2/c", "share_of_atoms": 0.357, "formation_energy_eV_per_atom": -0.845, "structure_is_from": "the Materials Project"}, {"formula": "Mn2O3", "space_group": "Pbca", "share_of_atoms": 0.179, "formation_energy_eV_per_atom": -2.018, "structure_is_from": "the Materials Project"}], "energy_above_that_mixture_meV_per_atom": 26}, "notes_on_the_results": {"notes": ["Through its 6 O, Cu1 shares edges with 6 Mn, and corners with 6 Cu (Cu–O–Cu 119°). Through its 4 O, Cu2 shares corners with 3 Cu (Cu–O–Cu 119°) and 9 Mn. Through its 6 O, Mn shares edges with 2 Cu and 4 Mn, and corners with 6 Cu.", "Another structure of this formula, one from the Materials Project in space group P4_332, lies 4 meV per atom below the crystal, which counts as a tie, and has nearly the same volume.", "Occupations of the d shells' natural orbitals, out of 1 for each spin, with U = 1.7 eV on Mn: Mn, majority 0.99 × 3, 0.70, 0.59 and minority 0.25, 0.23, 0.10, 0.08 × 2.", "The electrons with a U may settle in several states, and this is the lowest that a search found in this cell.", "The crystal comes out as a metal with its U, which suits insulators: a U favours moments, and an order of charges or orbitals that would open a gap can be missed."]}, "run_times": {"relaxation_and_ground_state": ["The learned potential PET-OMat, first guess at the structure, which DFT may not use (14 atoms): 9 s on 4 vCPUs (Intel Xeon).", "r²SCAN+U single point, 3 runs (14 atoms, spin-polarised): from 35 s to 53 s (both of those: 5×5×5 k-mesh, light settings) on 4 vCPUs (Intel Xeon), summing to 2.1 min.", "r²SCAN+U search for the lowest filling of the orbitals, 2 runs (14 atoms, 16 k-points, spin-polarised, light settings): 10 to 22 s each on 4 vCPUs (Intel Xeon).", "r²SCAN+U single point, 16 runs (spin-polarised): from 8 s (14 atoms, 50 k-points, light settings) to 39 s (14 atoms, 5×5×5 k-mesh, light settings) on 4 vCPUs (Intel Xeon), summing to 6.0 min.", "r²SCAN+U single point, 2 runs (14 atoms, spin-polarised): 14 s (676 k-points) and 15 s (9×9×9 k-mesh) on 16 vCPUs (AMD EPYC).", "r²SCAN+U relaxation, 2 runs (14 atoms, spin-polarised, 6 steps): 13 s (320 k-points) and 21 s (7×7×7 k-mesh) on 16 vCPUs.", "r²SCAN+U single point with band energies, 2 runs (14 atoms, 676 k-points, spin-polarised): 14 s (bands at 20 k-points) and 23 s (bands at 162 k-points) on 16 vCPUs.", "Together these used 62 vCPU-minutes."]}}